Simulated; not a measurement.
{"formula": "CaB4S7", "space_group": "Pmn2_1", "property": "point defect", "of": {"defect": "Si on B's site", "site": ["B", "4b", 0.1228, 0.6694, 0.3721]}, "method": {"name": "DD-RSH-CAM supercell at one k-point, with the atoms held where r²SCAN left them after a search in PBEsol, and corrected for its size", "program": "VASP 6.6.1, with our DFT code for the band gap and the permittivities, and pydefect 0.10.1 for the correction", "known_error": "Seventeen donors' levels were 0.19 eV from measured ones on average, but the six deeper than 0.1 eV were 0.4 off and the worst 1.7."}, "notes": ["VASP then ran DD-RSH-CAM on four of the defect's structures and on the perfect cell, with the atoms held. Those are the states that were stable in r²SCAN or might become so, and the hybrid hasn't tested any other charge. The valence-band top is the perfect cell's highest level, moved by r²SCAN's step from its k-point to the true top, and the gap of 4.2 eV is DD-RSH-CAM's by our DFT code. DD-RSH-CAM's share of exact exchange falls from 100% at short range to 17% at long range, which is the inverse of the crystal's electronic permittivity, and is half way between at 0.4 Å.", "Only the nearest neighbours are listed, so longer bonds may be left out.", "The remaining notes are on the crystal's structure and ground state.", "The gap in r²SCAN is typically 20 to 30% too narrow, by our tests."], "structure": {"cell": {"a": 13.165, "b": 5.469, "c": 5.27}, "sites": [["Ca", "2a", 0, 0.1569, 0], ["B", "4b", 0.1228, 0.6694, 0.3721], ["B", "4b", 0.2475, 0.1744, 0.389], ["S", "2a", 0, 0.8238, 0.4878], ["S", "4b", 0.1232, 0.3328, 0.4668], ["S", "4b", 0.1255, 0.7124, 1.0106], ["S", "4b", 0.2402, 0.8385, 0.5111]], "relaxed_in": "r²SCAN", "starting_structure": "a calculated one from the Alexandria database"}, "values": {"host_band_gap_eV": 4.18, "stable_charges": [1, -1], "transition_levels": [{"charges": "+1/-1", "above_valence_band_eV": 2.91, "below_conduction_band_eV": 1.27}]}, "ground_state": {"method": "r²SCAN", "program": "our DFT code", "energy_above_hull_meV_per_atom": 43, "magnetic_order": "none"}, "notes_on_the_results": {"notes": ["Charges from +1 to −1 were calculated, in a supercell of 96 atoms whose images lie 10.9 Å apart. There, at one mean-value k-point, away from Γ, VASP relaxed 13 defect structures with PBEsol, and then, with r²SCAN, the best at each charge that the defect held. A relaxation stops, often at its first step in the second functional, once it is predicted to gain under 4 meV more in the first or 8 meV in the second, and that gain is counted. One that runs out of steps may have up to 50 meV left. The size correction (after Kumagai and Oba) uses a static permittivity of 11.1 to 17.9 by axis. Of two sites it is on the one that is lowest at a charge of +1, by 0.10 eV in PBEsol. Its other charges were started only there, and on another site its levels may differ.", "As the Fermi level rises through the gap, the defect's charge goes from +1 to −1. (+1/−1) lies 2.91 eV above the valence-band top and 1.27 eV below the conduction-band bottom. It takes more than one electron at once (negative U), and there the charge 0 lies 0.44 eV higher.", "Counting from the valence-band top, the study from r²SCAN's energies, in HSE06's gap of 3.8 eV, has (+1/−1) at 2.72 eV. That puts (+1/−1) 1.05 eV below HSE06's conduction-band bottom.", "At a charge of +1, it has 4 S at 2.07 to 2.14 Å, where B had 4 S at 1.91 to 1.94 Å. At a charge of −1, it has 3 S at 2.12 to 2.21 Å, where B had 4 S at 1.91 to 1.94 Å (of which 1 S is now 3.53 Å away), and lies 1.4 Å off the site."]}, "run_times": {"this_property": ["Our DFT code, r²SCAN DFPT permittivity and Born charges with their ground state (24 atoms, 36 k-points, further k-points of its own for the field's response): 22 s on 16 vCPUs (AMD EPYC).", "Our DFT code, RPA@r²SCAN dielectric matrix at one q-point with its ground state (24 atoms, 2 k-points, 1,583 empty bands, 150 eV screening cutoff): 76 s on 16 vCPUs (Intel Xeon).", "Our DFT code, DD-RSH-CAM single point (24 atoms, 18 k-points): 68 s on 16 vCPUs (Intel Xeon).", "Our DFT code, DD-RSH-CAM's screened stand-in single point with band energies (24 atoms, 18 k-points, bands at 6 k-points): 3.0 min on 16 vCPUs (Intel Xeon).", "Our DFT code, r²SCAN single point (24 atoms, 36 k-points): 22 s on 4 vCPUs (Intel Xeon).", "Our DFT code, HSE06 single point with band energies (24 atoms, 18 k-points, bands at 6 k-points): 99 s on 16 vCPUs (AMD EPYC).", "Our DFT code, r²SCAN single point with band energies (24 atoms, 64 k-points, bands at 4 k-points): 52 s on 4 vCPUs (Intel Xeon).", "Our DFT code, r²SCAN DFPT Γ-point phonons, permittivity and Born charges with their ground state (24 atoms, 36 k-points, further k-points of its own for the field's response): 71 s on 16 vCPUs (AMD EPYC).", "Our DFT code, r²SCAN DFPT Γ-point phonons with their ground state (24 atoms, 100 k-points): 90 s on 16 vCPUs (AMD EPYC).", "pydefect, finite-size charge corrections, 22 runs: 2 to 5 s each on 4 vCPUs (AMD EPYC), summing to 72 s.", "Its runs, timed or not, include those on the perfect crystal, and the semilocal search for the defect's structures."]}}